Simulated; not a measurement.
{"formula": "BaAgF4", "space_group": "Cmcm", "property": "band gap", "method": {"name": "HSE06, without phonons or spin–orbit coupling", "program": "dft", "known_error": "In our tests HSE06 closed several narrow gaps, of up to 0.3 eV, and an optical one of 0.75 eV. A zero can also be false where the real crystal has a lower symmetry."}, "notes": ["The calculation keeps the crystal's symmetry, so it could miss a gap that needs orbitals or charges to order, or atoms to pair."], "caution": "The crystal's structure or ground state is in some doubt; see the notes after the results.", "structure": {"cell": {"a": 4.49, "b": 15.529, "c": 5.819}, "sites": [["Ag", "4c", 0, 0.0972, 0.25], ["Ba", "4c", 0, 0.3391, 0.25], ["F", "4a", 0, 0, 0], ["F", "4c", 0, 0.602, 0.25], ["F", "8f", 0, 0.1956, 0.5158]], "relaxed_in": "r²SCAN", "starting_structure": "a calculated one from the Alexandria database"}, "values": {"band_gap_eV": 0.0}, "ground_state": {"method": "r²SCAN", "program": "dft", "energy_above_hull_meV_per_atom": 64, "band_gap_eV": 0.0, "magnetic_order": "none"}, "notes_on_the_results": {"notes": ["The remaining notes are on the crystal's structure and ground state.", "The crystal lies 64 meV per atom above another structure of this formula, one from OQMD in space group I4/mcm.", "By the formula's charges, there are holes on its Ag or its anions, which r²SCAN may spread too far. So the real crystal may have moments or a gap, as most other salts with such holes do in our calculations."]}, "run_times": {"this_property": ["HSE06 single point with band energies (12 atoms, 72 k-points, bands at 10 k-points): 25 s on 16 vCPUs (AMD EPYC).", "HSE06 single point (12 atoms, 72 k-points): 25 s on 16 vCPUs (Intel Xeon).", "Together these used 13 vCPU-minutes."]}}